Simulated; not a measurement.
{"formula": "Ba2SrCaSb2O", "space_group": "Immm", "property": "large polarons", "method": {"name": "r²SCAN+rVV10, by Fröhlich's model and Feynman's solution of it, from the band masses, the Born charges and the vibrations at Γ, with the response to a field in r²SCAN", "program": "dft", "known_error": "In our tests on six simple semiconductors and halides, the electrons' coupling lay within 20% of the value that follows from measurements in five (listed by Devreese, arXiv:cond-mat/0004497) and was half of it in CuCl (whose measured phonon we took from memory), and holes, edges of d or f bands and compounds of Pb, Bi or Po weren't tested."}, "notes": ["Spin–orbit coupling is left out. Where an edge is made of the levels of Sb, other than s levels, it can change that carrier's mass severalfold, and the other values change with the mass.", "Masses are in electron masses, at the polar phonons' energy from each band edge, and α is the Fröhlich coupling. The model leaves out short-range forces, which can trap a carrier whatever its α.", "Here k is in the reciprocal vectors of the cell that is given.", "The remaining notes are on the crystal's structure and ground state.", "Without spin–orbit coupling, a narrow gap in r²SCAN+rVV10 of a compound of Sb, Te, Hg or Tl can be too wide as well as too narrow.", "With spin–orbit coupling a gap in r²SCAN+rVV10 is usually too narrow, so it needn't be nearer the real one than the gap without."], "caution": "Some of these results are doubtful; see the notes after them.", "structure": {"cell": {"a": 4.924, "b": 5.021, "c": 17.775}, "sites": [["Ba", "4i", 0, 0, 0.3338], ["Sr", "2b", 0, 0.5, 0.5], ["Ca", "2d", 0.5, 0, 0.5], ["Sb", "4i", 0, 0, 0.1302], ["O", "2c", 0.5, 0.5, 0]], "relaxed_in": "r²SCAN+rVV10", "starting_structure": "a calculated one from the Open Quantum Materials Database"}, "values": {"electron_frohlich_coupling": 0.986, "electron_polaron_binding_meV": 23, "electron_polaron_mass_m_e": 0.23, "hole_frohlich_coupling": 1.22, "hole_polaron_binding_meV": 28, "hole_polaron_mass_m_e": 0.32, "mean_longitudinal_polar_phonon_meV": 23}, "ground_state": {"method": "r²SCAN+rVV10", "program": "dft", "energy_above_hull_meV_per_atom": 9, "magnetic_order": "none"}, "notes_on_the_results": {"notes": ["ε∞ is 7.83 and ε₀ is 21.5, and 1/ε∞ − 1/ε₀, as a mean over directions, is 0.0815. The longitudinal polar modes that screen most lie between 14 and 41 meV.", "Electrons, at the zone-boundary point k = (0, 0, 1): the conductivity mass is 0.19, and α uses ⟨√m⟩² = 0.22. Summed over the polar modes, α is 0.99, and with a mean phonon of 23 meV the length √(ħ/2mω) is 27.4 Å. The polaron is bound by 22.8 meV, and its mass is 0.23. With the band's anisotropy, the coupling is taken to add to the polaron's mass as α = 1.14 would in a round band. By direction and band, the masses run from about 0.13 to 0.92 or more, so one mass stands for them only roughly.", "Holes, at the zone-boundary point k = (0, 0, 1): the conductivity mass is 0.23, and α uses ⟨√m⟩² = 0.34. Summed over the polar modes, α is 1.22, and with a mean phonon of 23 meV the length √(ħ/2mω) is 22.3 Å. The polaron is bound by 28.2 meV, and its mass is 0.32. With the band's anisotropy, the coupling is taken to add to the polaron's mass as α = 1.72 would in a round band. By direction and band, the masses run from about 0.095 to 1.9 or more, so one mass stands for them only roughly.", "With so narrow a calculated gap, ε∞ and a light band's mass can be far off, and the polarons' values with them."]}, "run_times": {"this_property": ["r²SCAN+rVV10 finite-difference Γ-point phonons with their ground state (7 atoms, 240 k-points): 86 s on 16 vCPUs (AMD EPYC).", "r²SCAN DFPT permittivity and Born charges with their ground state (7 atoms, 240 k-points, further k-points of its own for the field's response): 49 s on 16 vCPUs (AMD EPYC).", "r²SCAN+rVV10 single point with band energies (7 atoms, 100 k-points, bands at 56 k-points): 18 s on 4 vCPUs (AMD EPYC).", "Together these used 37 vCPU-minutes."]}}